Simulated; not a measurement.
{"formula": "Co", "space_group": "Fm-3m", "property": "magnetocrystalline anisotropy and orbital moments", "method": {"name": "r²SCAN with spin–orbit coupling, by second variation with a local stand-in for r²SCAN's exchange–correlation kernel in the spins' response", "program": "dft", "known_error": "We haven't tested its orbital moments against measurements."}, "notes": ["Orbital moments are means over a site's atoms, within atomic spheres, in second variation, and positive where parallel to the atom's spin.", "The finest k-mesh has 3,375 points, with 21 empty bands and a smearing of 0.1 eV.", "The remaining notes are on the crystal's structure and ground state.", "A real form can lie above another if it is made at high pressure or temperature. DFT can also misrank two forms, as r²SCAN puts rutile above anatase, and hcp Co above bcc.", "r²SCAN can give a metal moments that are too large, or that the real one lacks, and can choose the wrong order."], "values": {"anisotropy_constant_MJ_per_m3": null, "spin_magnetisation_T": 1.99, "orbital_moments_μB": {"spins along a": {"Co": 0.07}}}, "measured": ["Measured: saturation magnetisation 1.759 T (γ)."], "structure": {"cell": {"a": 3.513}, "sites": [["Co", "4a", 0, 0, 0]], "relaxed_in": "r²SCAN", "starting_structure": "a measured one from the Crystallography Open Database"}, "ground_state": {"method": "r²SCAN", "program": "dft", "energy_above_hull_meV_per_atom": 6, "magnetic_order": "ferromagnetic"}, "notes_on_the_results": {"notes": ["Spin–orbit coupling is added to the collinear state by second variation. In r²SCAN the spin moments within atomic spheres are Co 1.96 μB.", "The crystal and its order are cubic, so to second order in the coupling no direction is favoured. The fourth-order constant that is left isn't calculated. In a metal it is usually some hundredths of a MJ/m³, but can be much more where an atom has a large orbital moment.", "The remaining notes are on the crystal's structure and ground state.", "The crystal lies 6 meV per atom above another structure of this formula, one from the Materials Project in space group Im-3m."]}, "run_times": {"this_property": ["r²SCAN single point with force-theorem magnetic anisotropy (1 atom, 15×15×15 k-mesh, spin-polarised): 5 s on 4 vCPUs (Intel Xeon)."]}}